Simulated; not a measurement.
{"formula": "Mg4PdPtSi2", "space_group": "P-6m2", "property": "relaxed structure and formation energy", "method": {"name": "r²SCAN", "program": "dft", "known_error": "On alloys and other crystals with few anions or none in our tests, it missed measured formation enthalpies by 0.05 eV per atom and volumes by 1.5% on average. Its competing phases and elements may have used any of our builds. Put on one zero, their energies agreed within 0.13 meV per atom in nine of ten, but about one magnetic run in fifty ended in another state."}, "notes": ["A learned potential took the relaxation's first steps, and DFT finished it. No distortion of lower symmetry was looked for, except any that an order of spins or orbitals brings, so the crystal may be unstable against one.", "The values with spin–orbit coupling rest on a further run, with no atom moved. All the others leave it out.", "The hull is built from a list of measured and predicted phases of these elements, in the same method. Most of those were relaxed by a learned potential and then loosely by DFT, which in a few left the potential's cell as it was.", "In our tests the cohesive energies of 22 transition metals missed by 0.4 eV per atom on average, and a compound carries its elements' errors in proportion.", "The states at the Fermi level are averaged over about 0.1 eV.", "A label such as Mg1 counts that element's sites, in the structure's order.", "Our list of phases has no other structure of this formula, so none was compared."], "structure": {"cell": {"a": 4.279, "c": 8.559}, "sites": [["Mg", "2g", 0, 0, 0.3354], ["Mg", "2h", "1/3", "2/3", 0.1648], ["Pd", "1a", 0, 0, 0], ["Pt", "1d", "1/3", "2/3", 0.5], ["Si", "1e", "2/3", "1/3", 0], ["Si", "1f", "2/3", "1/3", 0.5]], "relaxed_in": "r²SCAN", "before_relaxation": {"source": "a calculated one from the Open Quantum Materials Database", "space_group": "P-6m2", "cell": {"a": 4.304, "c": 8.575}, "sites": [["Mg", "2g", 0, 0, 0.3343], ["Mg", "2h", "1/3", "2/3", 0.1657], ["Pd", "1a", 0, 0, 0], ["Pt", "1d", "1/3", "2/3", 0.5], ["Si", "1e", "2/3", "1/3", 0], ["Si", "1f", "2/3", "1/3", 0.5]]}}, "values": {"formation_energy_eV_per_atom": -0.551, "energy_above_hull_meV_per_atom": 21, "cohesive_energy_eV_per_atom": 3.8, "band_gap_eV": 0.0, "states_at_fermi_level_per_eV_per_atom": 0.25, "unenhanced_sommerfeld_coefficient_mJ_per_K2_per_mol_of_atoms": 0.58, "density_g_per_cm3": 5.57, "volume_Å3_per_atom": 16.97, "magnetic_order": "none", "formation_energy_with_spin_orbit_eV_per_atom": -0.548, "band_gap_with_spin_orbit_eV": 0.0, "states_at_fermi_level_with_spin_orbit_per_eV_per_atom": 0.24, "dimensions_of_bonding": 3, "is_polar": false, "nearest_neighbours_Å": {"Pd–Si": 2.47, "Pt–Si": 2.47, "Mg–Mg": 2.82}, "neighbours": {"Mg1": "4 Mg (1 at 2.82 and 3 at 2.87 Å), 3 Pt at 2.84 Å, 3 Si at 2.84 Å and 1 Pd at 2.87 Å", "Mg2": "4 Mg (1 at 2.82 and 3 at 2.87 Å), 3 Si at 2.84 Å, 3 Pd at 2.84 Å and 1 Pt at 2.87 Å", "Pd": "3 Si at 2.47 Å and 8 Mg (6 at 2.84 and 2 at 2.87 Å)", "Pt": "3 Si at 2.47 Å and 8 Mg (6 at 2.84 and 2 at 2.87 Å)", "Si1": "3 Pd at 2.47 Å and 6 Mg at 2.84 Å", "Si2": "3 Pt at 2.47 Å and 6 Mg at 2.84 Å"}, "lowest_mixture_of_other_formulas": [{"formula": "Mg2PtSi", "space_group": "P6_3/mmc", "share_of_atoms": 0.417, "formation_energy_eV_per_atom": -0.663, "structure_is_from": "the Materials Project"}, {"formula": "Mg4Pd4Si3", "space_group": "C2/c", "share_of_atoms": 0.344, "formation_energy_eV_per_atom": -0.617, "structure_is_by_analogy": true}, {"formula": "Mg2Si", "space_group": "Fm-3m", "share_of_atoms": 0.156, "formation_energy_eV_per_atom": -0.204, "structure_is_from": "the Materials Project"}, {"formula": "Mg3Pt", "space_group": "P6_3cm", "share_of_atoms": 0.083, "formation_energy_eV_per_atom": -0.62, "structure_is_from": "the Materials Project"}], "energy_above_that_mixture_meV_per_atom": 21}, "notes_on_the_results": {"notes": ["The formation energy is relative to hcp Mg, fcc Pd (ferromagnetic in r²SCAN, unlike the real metal; the moments lower that metal by about 10 meV per Pd atom), fcc Pt and diamond Si.", "No moments survive from a start with parallel spins."]}, "run_times": {"relaxation_and_ground_state": ["The learned potential PET-MAD, first guess at the structure, which DFT may not use (8 atoms): 9 s on 4 vCPUs (Intel Xeon).", "r²SCAN single point, 4 runs (8 atoms): from 11 s (256 k-points, light settings) to 20 s (864 k-points) on 4 vCPUs (AMD EPYC), summing to 60 s.", "r²SCAN relaxation (8 atoms, 405 k-points, 5 steps): 23 s on 4 vCPUs (AMD EPYC).", "r²SCAN relaxation (8 atoms, 864 k-points, 4 steps): 10 s on 16 vCPUs (AMD EPYC).", "r²SCAN single point with band energies (8 atoms, 405 k-points, bands at 147 k-points): 31 s on 4 vCPUs (AMD EPYC).", "r²SCAN single point with density of states (8 atoms, 196 k-points, 1,568-point k-mesh for the density of states): 22 s on 4 vCPUs (AMD EPYC).", "r²SCAN+SOC single point with density of states (8 atoms, 196 k-points, 1,568-point k-mesh for the density of states): 16 s on 16 vCPUs (AMD EPYC).", "Together these used 17 vCPU-minutes."]}}